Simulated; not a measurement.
{"formula": "Ba4LaTi5O15", "space_group": "C2/m", "property": "Bader charges", "method": {"name": "r²SCAN+U (U = 1.4 eV on Ti), with Bader's analysis of the density", "program": "our DFT code", "known_error": "In our tests on over 100 crystals, our DFT code's and VASP's mean charges of an element differed by 0.01 e in the median, and by about 0.3 e at most, in perchlorates, where our DFT code's match a calculation with all the electrons."}, "notes": ["A Bader charge is not an oxidation state: in a salt it's usually smaller, and in an alloy it also counts how the atoms share the space.", "Our own script averages the atoms' charges, and gives any maximum of the density on a bond between two like atoms of a non-metal or metalloid to those atoms.", "Electrons between the atoms, as in an electride, count as an atom's unless the density has a maximum there.", "The remaining notes are on the crystal's structure and ground state.", "r²SCAN+U can choose the wrong magnetic order, or give one to a crystal that really has none."], "caution": "The crystal's structure or ground state is in some doubt; see the notes after the results.", "values": {"mean_charges_e": {"Ba": 1.56, "La": 2.18, "Ti": 2.31, "O": -1.33}, "mean_basin_volumes_Å3": {"Ba": 20.3, "La": 17.9, "Ti": 7.0, "O": 12.2}}, "structure": {"cell": {"a": 16.888, "b": 5.644, "c": 6.898, "beta": 105.68}, "sites": [["Ba", "4i", 0.2003, 0, 0.8004], ["Ba", "4i", 0.3997, 0, 0.5968], ["La", "2a", 0, 0, 0], ["Ti", "2c", 0, 0, 0.5], ["Ti", "4i", 0.1998, 0, 0.3015], ["Ti", "4i", 0.4002, 0, 0.0977], ["O", "2b", 0, 0.5, 0], ["O", "4f", 0.25, 0.25, 0.5], ["O", "4i", 0.098, 0, 0.3948], ["O", "4i", 0.2993, 0, 0.1953], ["O", "8j", 0.0481, 0.2445, 0.7075], ["O", "8j", 0.1445, 0.2445, 0.0985]], "relaxed_in": "r²SCAN+U (U = 1.4 eV on Ti)", "starting_structure": "a guess, made by putting other elements into another crystal's structure, and relaxing or resizing it with learned potentials"}, "ground_state": {"method": "r²SCAN+U", "program": "our DFT code", "energy_above_hull_meV_per_atom": 0, "magnetic_order": "ferromagnetic"}, "notes_on_the_results": {"notes": ["The remaining notes are on the crystal's structure and ground state.", "The ground state's Fermi level lies about 0.4 eV above a gap of about 2.4 eV, with 1 electron between them for every 25 atoms. A functional without exact exchange, or a high symmetry, can spread out a carrier that the real crystal traps.", "The crystal comes out as a metal with its U, which suits insulators: a U favours moments, and an order of charges or orbitals that would open a gap can be missed."]}, "run_times": {"this_property": ["Our DFT code, r²SCAN+U single point with Bader charges (25 atoms, 315 k-points, spin-polarised): 94 s on 16 vCPUs (AMD EPYC)."]}}